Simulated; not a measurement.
{"formula": "Rb2ScNpSe4", "space_group": "P2/m", "property": "band gap", "method": {"name": "HSE06, without phonons or spin–orbit coupling", "program": "dft", "known_error": "We have no test on such magnets, and in our tests on four magnetic dioxides of actinides HSE06 missed the measured gap by 0.3 eV on average."}, "notes": ["Whether the gap is direct is judged in the zone of the magnetic cell, which is twice as large as the crystal's primitive cell and folds its bands.", "HSE06 with spin–orbit coupling isn't set up here for magnets.", "Spin–orbit coupling, which is left out, splits a partly filled f shell, and may change this gap markedly.", "The remaining notes are on the crystal's structure and ground state.", "A partly filled 5f shell has several states in r²SCAN, and a calculation can end in one that is up to 0.1 eV per atom above the lowest, with another gap and another ranking of the magnetic orders.", "The ground state's moments on neptunium are the spins alone, without the orbital moments that spin–orbit coupling brings. The real moments on neptunium, and their order, may be quite different, or they may vanish.", "r²SCAN puts the filled 5f levels of neptunium too high and the empty ones too low, so the real gap may be much wider than r²SCAN's.", "The ground state's two gaps alone don't show whether spin–orbit coupling has inverted the bands.", "r²SCAN+rVV10 can choose the wrong magnetic order, or give one to a crystal that really has none."], "caution": "Some of these results are doubtful; see the notes after them.", "structure": {"cell": {"a": 7.229, "b": 4.167, "c": 8.217, "beta": 106.91}, "sites": [["Rb", "1a", 0, 0, 0], ["Rb", "1e", 0.5, 0.5, 0], ["Sc", "1f", 0, 0.5, 0.5], ["Np", "1g", 0.5, 0, 0.5], ["Se", "2m", 0.2148, 0, 0.6904], ["Se", "2n", 0.2501, 0.5, 0.3029]], "relaxed_in": "r²SCAN+rVV10", "starting_structure": "a calculated one from the Alexandria database"}, "values": {"band_gap_eV": 1.46, "gap_type": "direct", "least_direct_gap_eV": 1.46, "band_gap_with_spin_orbit_eV": null}, "ground_state": {"method": "r²SCAN+rVV10", "program": "dft", "energy_above_hull_meV_per_atom": 20, "band_gap_eV": 0.54, "band_gap_with_spin_orbit_eV": 0.41, "magnetic_order": "antiferromagnetic", "kind_of_order_is_decided_in_this_method": false}, "notes_on_the_results": {"notes": ["HSE06's state is the lower of two that were found with the d or f orbitals filled differently, by 1 meV per atom.", "The remaining notes are on the crystal's structure and ground state.", "The magnetic order is undecided, since the lowest states are too close to rank with confidence.", "The gap depends on the order: in r²SCAN+rVV10 and on the same k-points, another state, with a net moment of 4.0 μB per formula unit, has a gap that is 0.22 eV narrower.", "A run with spin–orbit coupling can settle in several states, so it was started both afresh and from the saved density of a run without the coupling. The start from the density gives the values with the coupling, since it ended 169 meV per Np atom below the fresh start, which had a gap of 0.14 eV. These starts can't rule out a still lower state. Each run that read the density was on the DFT code, and its time includes a repeat of the run that saved it."]}, "run_times": {"this_property": ["HSE06 single point with band energies, 2 runs (16 atoms, 18 k-points, bands at 7 k-points, spin-polarised): 16 to 34 min each on 16 vCPUs (Intel Xeon).", "PBEsol+U single point, 2 runs (16 atoms, 6 k-points, spin-polarised): 17 to 70 s each on 4 vCPUs (Intel Xeon).", "PBEsol+U search for the lowest filling of the orbitals (16 atoms, 6 k-points, spin-polarised, light settings): 2.2 min on 4 vCPUs (Intel Xeon).", "Together these used 14 vCPU-hours."]}}